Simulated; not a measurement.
{"series": "Core levels of the products of the adsorption of SiH3(NiPr2) on metals with adsorbed O", "what_changes": "the metal, with its usual cover of O", "about": "These values are gathered from the members' own records, and the series may have further members that aren't given here. A pair of members is compared in the methods that have both. The methods disagree on it if two put it in opposite orders, each by more than any stated margin, and it's otherwise too close to tell if one is within that margin. Signs are counted likewise. A percentage is null where the mean size is within the margin. Agreement between methods doesn't show that they're right.", "quantities": [{"quantity": "Si 2p3/2 binding energy from the Fermi level, in eV", "methods_and_checks": ["Plane-wave PAW DFT in VASP 6.6.1, as the difference of total energies with and without a core hole, corrected on a surface for the hole's periodic images. Each functional takes the same structure, which r²SCAN+rVV10 in our DFT code relaxed, mostly from a learned potential's proposal. Each element's binding energies are tied to one measured line, so the functionals' agreement on their size shows little, and it's their changes between members that test them. The runs have a frozen core, and on our test molecules r²SCAN's 2p shifts of Al, Si, P and S were on average 6 to 7% larger than all-electron PySCF's, by up to 0.6 eV, and some metals' were off by as large a share or more. A small shift whose initial- and final-state parts nearly cancel can be off by a larger one. A member with unlike atoms of an element gives the sort that its note names. Unless the quantity names an element, that atom can be of another element from one member to the next, as the one that binds comes first. Outside metals each face has its own zero, its vacuum level, so a change of binding energy between faces includes that of their potentials, and spectra wouldn't show it as it stands. Members can differ in their site and coverage, and their own records have the known errors."], "members": [{"member": "Mo(110), with half a layer of O in threefold hollows (2×1)", "note": "2p3/2 of Si in C6H16NSi, bonded to 2 H and N, and to O of the surface; its sort is unchecked against measurements", "r²SCAN": 101.28, "RPBE": 101.27, "PBEsol": 101.17}, {"member": "Ru(0001), with a quarter layer of O in hcp hollows (2×2)", "note": "2p3/2 of Si in C6H14NSi, bonded to N, and to O and 2 Ru of the surface; its sort is unchecked against measurements", "r²SCAN": 99.98, "RPBE": 100.0, "PBEsol": 100.02}, {"member": "Ir(111), with a quarter layer of O in fcc hollows (2×2)", "note": "2p3/2 of Si in C6H14NSi, bonded to N, and to O and 2 Ir of the surface; its sort is unchecked against measurements", "r²SCAN": 100.53, "RPBE": 100.53, "PBEsol": 100.52}], "agreement": {"margin": 0.1, "all methods": {"on_each_member's_sign": {"agree": 3, "disagree": 0}, "on_each_pair's_order": {"agree": 3, "disagree": 0}}, "RPBE against r²SCAN": {"on_each_member's_sign": {"agree": 3, "disagree": 0}, "on_each_pair's_order": {"agree": 3, "disagree": 0}, "mean_difference": 0.00333, "mean_absolute_difference_as_percent_of_the_mean_size": 0.0, "mean_absolute_difference_in_changes_between_members_as_percent_of_their_mean_size": 2.3}, "PBEsol against r²SCAN": {"on_each_member's_sign": {"agree": 3, "disagree": 0}, "on_each_pair's_order": {"agree": 3, "disagree": 0}, "mean_difference": -0.0267, "mean_absolute_difference_as_percent_of_the_mean_size": 0.1, "mean_absolute_difference_in_changes_between_members_as_percent_of_their_mean_size": 11.5}}}, {"quantity": "shift from free SiH3(NiPr2)'s Si bonded to 3 H and N, in eV", "methods_and_checks": ["Plane-wave PAW DFT in VASP 6.6.1, as the difference of total energies with and without a core hole, corrected on a surface for the hole's periodic images. Each functional takes the same structure, which r²SCAN+rVV10 in our DFT code relaxed, mostly from a learned potential's proposal. Each element's binding energies are tied to one measured line, so the functionals' agreement on their size shows little, and it's their changes between members that test them. The runs have a frozen core, and on our test molecules r²SCAN's 2p shifts of Al, Si, P and S were on average 6 to 7% larger than all-electron PySCF's, by up to 0.6 eV, and some metals' were off by as large a share or more. A small shift whose initial- and final-state parts nearly cancel can be off by a larger one. A member with unlike atoms of an element gives the sort that its note names. Unless the quantity names an element, that atom can be of another element from one member to the next, as the one that binds comes first. Outside metals each face has its own zero, its vacuum level, so a change of binding energy between faces includes that of their potentials, and spectra wouldn't show it as it stands. Members can differ in their site and coverage, and their own records have the known errors."], "members": [{"member": "Mo(110), with half a layer of O in threefold hollows (2×1)", "note": "2p3/2 of Si in C6H16NSi, bonded to 2 H and N, and to O of the surface; counted from free SiH3(NiPr2)'s Si bonded to 3 H and N; its sort is unchecked against measurements", "r²SCAN": -0.04, "RPBE": -0.18, "PBEsol": -0.06}, {"member": "Ru(0001), with a quarter layer of O in hcp hollows (2×2)", "note": "2p3/2 of Si in C6H14NSi, bonded to N, and to O and 2 Ru of the surface; counted from free SiH3(NiPr2)'s Si bonded to 3 H and N; its sort is unchecked against measurements", "r²SCAN": -1.22, "RPBE": -1.33, "PBEsol": -1.06}, {"member": "Ir(111), with a quarter layer of O in fcc hollows (2×2)", "note": "2p3/2 of Si in C6H14NSi, bonded to N, and to O and 2 Ir of the surface; counted from free SiH3(NiPr2)'s Si bonded to 3 H and N; its sort is unchecked against measurements", "r²SCAN": -0.17, "RPBE": -0.35, "PBEsol": -0.13}], "agreement": {"margin": 0.1, "all methods": {"on_each_member's_sign": {"agree": 2, "disagree": 0, "too_close_to_tell": 1}, "on_each_pair's_order": {"agree": 2, "disagree": 0, "too_close_to_tell": 1}}, "RPBE against r²SCAN": {"on_each_member's_sign": {"agree": 2, "disagree": 0, "too_close_to_tell": 1}, "on_each_pair's_order": {"agree": 3, "disagree": 0}, "mean_difference": -0.143, "mean_absolute_difference_as_percent_of_the_mean_size": 30.1, "mean_absolute_difference_in_changes_between_members_as_percent_of_their_mean_size": 5.9}, "PBEsol against r²SCAN": {"on_each_member's_sign": {"agree": 2, "disagree": 0, "too_close_to_tell": 1}, "on_each_pair's_order": {"agree": 2, "disagree": 0, "too_close_to_tell": 1}, "mean_difference": 0.06, "mean_absolute_difference_as_percent_of_the_mean_size": 15.4, "mean_absolute_difference_in_changes_between_members_as_percent_of_their_mean_size": 15.3}}}, {"quantity": "N 1s binding energy from the Fermi level, in eV", "methods_and_checks": ["Plane-wave PAW DFT in VASP 6.6.1, as the difference of total energies with and without a core hole, corrected on a surface for the hole's periodic images. Each functional takes the same structure, which r²SCAN+rVV10 in our DFT code relaxed, mostly from a learned potential's proposal. Each element's binding energies are tied to one measured line, so the functionals' agreement on their size shows little, and it's their changes between members that test them. The runs have a frozen core, and on our test molecules r²SCAN's 2p shifts of Al, Si, P and S were on average 6 to 7% larger than all-electron PySCF's, by up to 0.6 eV, and some metals' were off by as large a share or more. A small shift whose initial- and final-state parts nearly cancel can be off by a larger one. A member with unlike atoms of an element gives the sort that its note names. Unless the quantity names an element, that atom can be of another element from one member to the next, as the one that binds comes first. Outside metals each face has its own zero, its vacuum level, so a change of binding energy between faces includes that of their potentials, and spectra wouldn't show it as it stands. Members can differ in their site and coverage, and their own records have the known errors."], "members": [{"member": "Mo(110), with half a layer of O in threefold hollows (2×1)", "note": "1s of N in C6H16NSi, bonded to 2 C and Si; its own record has a doubt; its sort is unchecked against measurements. With a hole in every cell the work function is under 2 eV, so the species probably draws too many electrons.", "r²SCAN": 398.34, "RPBE": 398.41, "PBEsol": 398.47}, {"member": "Ru(0001), with a quarter layer of O in hcp hollows (2×2)", "note": "1s of N in C6H14NSi, bonded to 2 C and Si; its sort is unchecked against measurements", "r²SCAN": 397.6, "RPBE": 397.68, "PBEsol": 397.79}, {"member": "Ir(111), with a quarter layer of O in fcc hollows (2×2)", "note": "1s of N in C6H14NSi, bonded to 2 C and Si; its sort is unchecked against measurements", "r²SCAN": 397.34, "RPBE": 397.45, "PBEsol": 397.55}], "agreement": {"margin": 0.1, "all methods": {"on_each_member's_sign": {"agree": 3, "disagree": 0}, "on_each_pair's_order": {"agree": 3, "disagree": 0}}, "RPBE against r²SCAN": {"on_each_member's_sign": {"agree": 3, "disagree": 0}, "on_each_pair's_order": {"agree": 3, "disagree": 0}, "mean_difference": 0.0867, "mean_absolute_difference_as_percent_of_the_mean_size": 0.0, "mean_absolute_difference_in_changes_between_members_as_percent_of_their_mean_size": 4.0}, "PBEsol against r²SCAN": {"on_each_member's_sign": {"agree": 3, "disagree": 0}, "on_each_pair's_order": {"agree": 3, "disagree": 0}, "mean_difference": 0.177, "mean_absolute_difference_as_percent_of_the_mean_size": 0.0, "mean_absolute_difference_in_changes_between_members_as_percent_of_their_mean_size": 8.0}}}, {"quantity": "shift from free SiH3(NiPr2)'s N bonded to 2 C and Si, in eV", "methods_and_checks": ["Plane-wave PAW DFT in VASP 6.6.1, as the difference of total energies with and without a core hole, corrected on a surface for the hole's periodic images. Each functional takes the same structure, which r²SCAN+rVV10 in our DFT code relaxed, mostly from a learned potential's proposal. Each element's binding energies are tied to one measured line, so the functionals' agreement on their size shows little, and it's their changes between members that test them. The runs have a frozen core, and on our test molecules r²SCAN's 2p shifts of Al, Si, P and S were on average 6 to 7% larger than all-electron PySCF's, by up to 0.6 eV, and some metals' were off by as large a share or more. A small shift whose initial- and final-state parts nearly cancel can be off by a larger one. A member with unlike atoms of an element gives the sort that its note names. Unless the quantity names an element, that atom can be of another element from one member to the next, as the one that binds comes first. Outside metals each face has its own zero, its vacuum level, so a change of binding energy between faces includes that of their potentials, and spectra wouldn't show it as it stands. Members can differ in their site and coverage, and their own records have the known errors."], "members": [{"member": "Mo(110), with half a layer of O in threefold hollows (2×1)", "note": "1s of N in C6H16NSi, bonded to 2 C and Si; counted from free SiH3(NiPr2)'s N bonded to 2 C and Si; its own record has a doubt; its sort is unchecked against measurements. With a hole in every cell the work function is under 2 eV, so the species probably draws too many electrons.", "r²SCAN": -0.2, "RPBE": -0.27, "PBEsol": -0.19}, {"member": "Ru(0001), with a quarter layer of O in hcp hollows (2×2)", "note": "1s of N in C6H14NSi, bonded to 2 C and Si; counted from free SiH3(NiPr2)'s N bonded to 2 C and Si; its sort is unchecked against measurements", "r²SCAN": -0.82, "RPBE": -0.89, "PBEsol": -0.71}, {"member": "Ir(111), with a quarter layer of O in fcc hollows (2×2)", "note": "1s of N in C6H14NSi, bonded to 2 C and Si; counted from free SiH3(NiPr2)'s N bonded to 2 C and Si; its sort is unchecked against measurements", "r²SCAN": -0.58, "RPBE": -0.68, "PBEsol": -0.52}], "agreement": {"margin": 0.1, "all methods": {"on_each_member's_sign": {"agree": 3, "disagree": 0}, "on_each_pair's_order": {"agree": 3, "disagree": 0}}, "RPBE against r²SCAN": {"on_each_member's_sign": {"agree": 3, "disagree": 0}, "on_each_pair's_order": {"agree": 3, "disagree": 0}, "mean_difference": -0.08, "mean_absolute_difference_as_percent_of_the_mean_size": 15.0, "mean_absolute_difference_in_changes_between_members_as_percent_of_their_mean_size": 4.8}, "PBEsol against r²SCAN": {"on_each_member's_sign": {"agree": 3, "disagree": 0}, "on_each_pair's_order": {"agree": 3, "disagree": 0}, "mean_difference": 0.06, "mean_absolute_difference_as_percent_of_the_mean_size": 11.2, "mean_absolute_difference_in_changes_between_members_as_percent_of_their_mean_size": 16.1}}}, {"quantity": "C 1s binding energy from the Fermi level, in eV", "methods_and_checks": ["Plane-wave PAW DFT in VASP 6.6.1, as the difference of total energies with and without a core hole, corrected on a surface for the hole's periodic images. Each functional takes the same structure, which r²SCAN+rVV10 in our DFT code relaxed, mostly from a learned potential's proposal. Each element's binding energies are tied to one measured line, so the functionals' agreement on their size shows little, and it's their changes between members that test them. The runs have a frozen core, and on our test molecules r²SCAN's 2p shifts of Al, Si, P and S were on average 6 to 7% larger than all-electron PySCF's, by up to 0.6 eV, and some metals' were off by as large a share or more. A small shift whose initial- and final-state parts nearly cancel can be off by a larger one. A member with unlike atoms of an element gives the sort that its note names. Unless the quantity names an element, that atom can be of another element from one member to the next, as the one that binds comes first. Outside metals each face has its own zero, its vacuum level, so a change of binding energy between faces includes that of their potentials, and spectra wouldn't show it as it stands. Members can differ in their site and coverage, and their own records have the known errors."], "members": [{"member": "Mo(110), with half a layer of O in threefold hollows (2×1)", "note": "1s of C in C6H16NSi, bonded to H, N and 2 C; its own record has a doubt; its sort is unchecked against measurements. With a hole in every cell the work function is under 2 eV, so the species probably draws too many electrons.", "r²SCAN": 285.86, "RPBE": 285.92, "PBEsol": 285.88}, {"member": "Ru(0001), with a quarter layer of O in hcp hollows (2×2)", "note": "1s of C in C6H14NSi, bonded to H, N and 2 C; its own record has a doubt; its sort is unchecked against measurements. With a hole in every cell the work function is under 2 eV, so the species probably draws too many electrons.", "r²SCAN": 285.59, "RPBE": 285.67, "PBEsol": 285.66}, {"member": "Ir(111), with a quarter layer of O in fcc hollows (2×2)", "note": "1s of C in C6H14NSi, bonded to H, N and 2 C; its sort is unchecked against measurements", "r²SCAN": 284.63, "RPBE": 284.71, "PBEsol": 284.72}], "agreement": {"margin": 0.1, "all methods": {"on_each_member's_sign": {"agree": 3, "disagree": 0}, "on_each_pair's_order": {"agree": 3, "disagree": 0}}, "RPBE against r²SCAN": {"on_each_member's_sign": {"agree": 3, "disagree": 0}, "on_each_pair's_order": {"agree": 3, "disagree": 0}, "mean_difference": 0.0733, "mean_absolute_difference_as_percent_of_the_mean_size": 0.0, "mean_absolute_difference_in_changes_between_members_as_percent_of_their_mean_size": 1.6}, "PBEsol against r²SCAN": {"on_each_member's_sign": {"agree": 3, "disagree": 0}, "on_each_pair's_order": {"agree": 3, "disagree": 0}, "mean_difference": 0.06, "mean_absolute_difference_as_percent_of_the_mean_size": 0.0, "mean_absolute_difference_in_changes_between_members_as_percent_of_their_mean_size": 5.7}}}, {"quantity": "shift from free SiH3(NiPr2)'s C bonded to H, N and 2 C, in eV", "methods_and_checks": ["Plane-wave PAW DFT in VASP 6.6.1, as the difference of total energies with and without a core hole, corrected on a surface for the hole's periodic images. Each functional takes the same structure, which r²SCAN+rVV10 in our DFT code relaxed, mostly from a learned potential's proposal. Each element's binding energies are tied to one measured line, so the functionals' agreement on their size shows little, and it's their changes between members that test them. The runs have a frozen core, and on our test molecules r²SCAN's 2p shifts of Al, Si, P and S were on average 6 to 7% larger than all-electron PySCF's, by up to 0.6 eV, and some metals' were off by as large a share or more. A small shift whose initial- and final-state parts nearly cancel can be off by a larger one. A member with unlike atoms of an element gives the sort that its note names. Unless the quantity names an element, that atom can be of another element from one member to the next, as the one that binds comes first. Outside metals each face has its own zero, its vacuum level, so a change of binding energy between faces includes that of their potentials, and spectra wouldn't show it as it stands. Members can differ in their site and coverage, and their own records have the known errors."], "members": [{"member": "Mo(110), with half a layer of O in threefold hollows (2×1)", "note": "1s of C in C6H16NSi, bonded to H, N and 2 C; counted from free SiH3(NiPr2)'s C bonded to H, N and 2 C; its own record has a doubt; its sort is unchecked against measurements. With a hole in every cell the work function is under 2 eV, so the species probably draws too many electrons.", "r²SCAN": -0.4, "RPBE": -0.46, "PBEsol": -0.39}, {"member": "Ru(0001), with a quarter layer of O in hcp hollows (2×2)", "note": "1s of C in C6H14NSi, bonded to H, N and 2 C; counted from free SiH3(NiPr2)'s C bonded to H, N and 2 C; its own record has a doubt; its sort is unchecked against measurements. With a hole in every cell the work function is under 2 eV, so the species probably draws too many electrons.", "r²SCAN": -0.56, "RPBE": -0.6, "PBEsol": -0.47}, {"member": "Ir(111), with a quarter layer of O in fcc hollows (2×2)", "note": "1s of C in C6H14NSi, bonded to H, N and 2 C; counted from free SiH3(NiPr2)'s C bonded to H, N and 2 C; its sort is unchecked against measurements", "r²SCAN": -1.02, "RPBE": -1.1, "PBEsol": -0.98}], "agreement": {"margin": 0.1, "all methods": {"on_each_member's_sign": {"agree": 3, "disagree": 0}, "on_each_pair's_order": {"agree": 2, "disagree": 0, "too_close_to_tell": 1}}, "RPBE against r²SCAN": {"on_each_member's_sign": {"agree": 3, "disagree": 0}, "on_each_pair's_order": {"agree": 3, "disagree": 0}, "mean_difference": -0.06, "mean_absolute_difference_as_percent_of_the_mean_size": 9.1, "mean_absolute_difference_in_changes_between_members_as_percent_of_their_mean_size": 6.5}, "PBEsol against r²SCAN": {"on_each_member's_sign": {"agree": 3, "disagree": 0}, "on_each_pair's_order": {"agree": 2, "disagree": 0, "too_close_to_tell": 1}, "mean_difference": 0.0467, "mean_absolute_difference_as_percent_of_the_mean_size": 7.1, "mean_absolute_difference_in_changes_between_members_as_percent_of_their_mean_size": 12.9}}}, {"quantity": "shift from free SiH3(NiPr2)'s C bonded to 3 H and C, in eV", "methods_and_checks": ["Plane-wave PAW DFT in VASP 6.6.1, as the difference of total energies with and without a core hole, corrected on a surface for the hole's periodic images. Each functional takes the same structure, which r²SCAN+rVV10 in our DFT code relaxed, mostly from a learned potential's proposal. Each element's binding energies are tied to one measured line, so the functionals' agreement on their size shows little, and it's their changes between members that test them. The runs have a frozen core, and on our test molecules r²SCAN's 2p shifts of Al, Si, P and S were on average 6 to 7% larger than all-electron PySCF's, by up to 0.6 eV, and some metals' were off by as large a share or more. A small shift whose initial- and final-state parts nearly cancel can be off by a larger one. A member with unlike atoms of an element gives the sort that its note names. Unless the quantity names an element, that atom can be of another element from one member to the next, as the one that binds comes first. Outside metals each face has its own zero, its vacuum level, so a change of binding energy between faces includes that of their potentials, and spectra wouldn't show it as it stands. Members can differ in their site and coverage, and their own records have the known errors."], "members": [{"member": "Mo(110), with half a layer of O in threefold hollows (2×1)", "note": "1s of C in C6H16NSi, bonded to 3 H and C; counted from free SiH3(NiPr2)'s C bonded to 3 H and C; its own record has a doubt; its sort is unchecked against measurements. With a hole in every cell the work function is under 2 eV, so the species probably draws too many electrons.", "r²SCAN": 0.13, "RPBE": 0.01, "PBEsol": 0.1}, {"member": "Ru(0001), with a quarter layer of O in hcp hollows (2×2)", "note": "1s of C in C6H14NSi, bonded to 3 H and C; counted from free SiH3(NiPr2)'s C bonded to 3 H and C; its own record has a doubt; its sort is unchecked against measurements. With a hole in every cell the work function is under 2 eV, so the species probably draws too many electrons.", "r²SCAN": -0.63, "RPBE": -0.63, "PBEsol": -0.56}, {"member": "Ir(111), with a quarter layer of O in fcc hollows (2×2)", "note": "1s of C in C6H14NSi, bonded to 3 H and C; counted from free SiH3(NiPr2)'s C bonded to 3 H and C; its sort is unchecked against measurements", "r²SCAN": -0.9, "RPBE": -0.97, "PBEsol": -0.86}], "agreement": {"margin": 0.1, "all methods": {"on_each_member's_sign": {"agree": 2, "disagree": 0, "too_close_to_tell": 1}, "on_each_pair's_order": {"agree": 3, "disagree": 0}}, "RPBE against r²SCAN": {"on_each_member's_sign": {"agree": 2, "disagree": 0, "too_close_to_tell": 1}, "on_each_pair's_order": {"agree": 3, "disagree": 0}, "mean_difference": -0.0633, "mean_absolute_difference_as_percent_of_the_mean_size": 11.4, "mean_absolute_difference_in_changes_between_members_as_percent_of_their_mean_size": 11.7}, "PBEsol against r²SCAN": {"on_each_member's_sign": {"agree": 2, "disagree": 0, "too_close_to_tell": 1}, "on_each_pair's_order": {"agree": 3, "disagree": 0}, "mean_difference": 0.0267, "mean_absolute_difference_as_percent_of_the_mean_size": 8.4, "mean_absolute_difference_in_changes_between_members_as_percent_of_their_mean_size": 9.7}}}, {"quantity": "shift from the substrate's own line, of a surface atom that the species has changed, in eV", "methods_and_checks": ["Plane-wave PAW DFT in VASP 6.6.1, as the difference of total energies with and without a core hole, corrected on a surface for the hole's periodic images. Each functional takes the same structure, which r²SCAN+rVV10 in our DFT code relaxed, mostly from a learned potential's proposal. Each element's binding energies are tied to one measured line, so the functionals' agreement on their size shows little, and it's their changes between members that test them. The runs have a frozen core, and on our test molecules r²SCAN's 2p shifts of Al, Si, P and S were on average 6 to 7% larger than all-electron PySCF's, by up to 0.6 eV, and some metals' were off by as large a share or more. A small shift whose initial- and final-state parts nearly cancel can be off by a larger one. A member with unlike atoms of an element gives the sort that its note names. Unless the quantity names an element, that atom can be of another element from one member to the next, as the one that binds comes first. Outside metals each face has its own zero, its vacuum level, so a change of binding energy between faces includes that of their potentials, and spectra wouldn't show it as it stands. Members can differ in their site and coverage, and their own records have the known errors."], "members": [{"member": "Mo(110), with half a layer of O in threefold hollows (2×1)", "note": "3d5/2 of surface Mo bonded to O, H and 10 Mo; its sort is unchecked against measurements", "r²SCAN": 0.14, "RPBE": 0.09, "PBEsol": 0.09}, {"member": "Ru(0001), with a quarter layer of O in hcp hollows (2×2)", "note": "3d5/2 of surface Ru bonded to H and 9 Ru, and to Si of the species; its sort is unchecked against measurements", "r²SCAN": -0.13, "RPBE": -0.13, "PBEsol": -0.16}, {"member": "Ir(111), with a quarter layer of O in fcc hollows (2×2)", "note": "4f7/2 of surface Ir bonded to H and 9 Ir, and to Si of the species; its sort is unchecked against measurements", "r²SCAN": -0.16, "RPBE": -0.18, "PBEsol": -0.21}], "agreement": {"margin": 0.1, "all methods": {"on_each_member's_sign": {"agree": 2, "disagree": 0, "too_close_to_tell": 1}, "on_each_pair's_order": {"agree": 2, "disagree": 0, "too_close_to_tell": 1}}, "RPBE against r²SCAN": {"on_each_member's_sign": {"agree": 2, "disagree": 0, "too_close_to_tell": 1}, "on_each_pair's_order": {"agree": 2, "disagree": 0, "too_close_to_tell": 1}, "mean_difference": -0.0233, "mean_absolute_difference_as_percent_of_the_mean_size": 16.3, "mean_absolute_difference_in_changes_between_members_as_percent_of_their_mean_size": 16.7}, "PBEsol against r²SCAN": {"on_each_member's_sign": {"agree": 2, "disagree": 0, "too_close_to_tell": 1}, "on_each_pair's_order": {"agree": 2, "disagree": 0, "too_close_to_tell": 1}, "mean_difference": -0.0433, "mean_absolute_difference_as_percent_of_the_mean_size": 30.2, "mean_absolute_difference_in_changes_between_members_as_percent_of_their_mean_size": 6.7}}}]}